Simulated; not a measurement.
{"formula": "Ga2GeO4", "space_group": "Ama2", "property": "lattice thermal conductivity", "of": {"temperature_K": 600}, "method": {"name": "the phonons' Boltzmann equation with three-phonon, four-phonon and isotope scattering, and wave-like tunnelling between branches, on forces from r²SCAN", "program": "The DFT code, phono3py 4.13 and FourPhonon 1.3, with our own scripts for the force constants", "known_error": "In our test of r²SCAN near 300 K on 7 crystals with such strongly damped phonons, it was typically a factor of 1.4 from the measured value, and mostly too low."}, "notes": ["The crystal is taken as perfectly ordered, and any mixing of its elements on one kind of site, as in a solid solution, would usually lower the conductivity, and greatly if their masses differ widely.", "The conductivity is a mean over directions, for the perfect lattice as it is at 0 K, whether or not that survives to this temperature.", "The force constants were fitted to the forces in 100 randomly displaced supercells, with Born charges found by perturbation theory with r²SCAN.", "The strongest bonds set the cubic forces' share, which says little of a loosely held atom.", "The carriers' medians are weighted by the heat that each mode carries, and that of the free path needn't be the product of the other two. These medians follow whichever modes still carry the heat, so more scattering can raise them.", "Branches are counted from the lowest at each wavevector.", "The phonons' mesh has 630 wavevectors, and a listed mode's share of the heat is that of all its equivalent wavevectors together. The modes nearest Γ also stand for the longer waves that the mesh misses, so their shares, and those of the lowest frequencies, depend on the mesh. The four-phonon rates are sampled at random, so the lifetime and share of a mode that is scattered mostly that way can be far off.", "Tunnelling between branches is in the conductivity, and is left out of the shares of the heat and of the medians.", "The grains' walls are taken to scatter every phonon. The values by axis within one grain have the bulk crystal's tunnelling.", "An element's sites are numbered in the order in which the structure lists them.", "Wavevectors q are in the reciprocal axes of the conventional cell.", "The remaining notes are on the crystal's structure and ground state.", "The gap in r²SCAN is typically 20 to 30% too narrow, by our tests."], "caution": "Some of these results are doubtful; see the notes after them.", "values": {"conductivity_W_per_m_K": 2.1, "conductivity_by_axis_W_per_m_K": {"a": 1.7, "b": 1.7, "c": 2.8}, "isotopically_pure_conductivity_W_per_m_K": 2.1, "conductivity_in_100_nm_grains_W_per_m_K": 1.7, "conductivity_by_axis_within_one_100_nm_grain_W_per_m_K": {"a": 1.5, "b": 1.4, "c": 2.2}, "frequency_below_which_heat_is_carried_in_100_nm_grains_cm-1": {"50%": 53, "90%": 174}, "percent_of_heat_by_the_lowest_three_branches_in_100_nm_grains": 63, "lattice_thermal_diffusivity_mm2_per_s": 0.8, "isochoric_heat_capacity_MJ_per_m3_K": 2.6, "heat_carriers": {"median_free_path_nm": 16, "median_speed_km_per_s": 2.5, "median_lifetime_ps": 5.3, "percent_of_heat_capacity_that_carries_half_the_heat": 0.66}, "frequency_below_which_heat_is_carried_cm-1": {"50%": 49, "90%": 153}, "percent_of_heat_by_frequency_cm-1": {"0 to 25": 14, "25 to 50": 37, "50 to 75": 27, "75 to 100": 7, "100 to 125": 3, "125 to 150": 2, "150 to 175": 3, "175 to 200": 2, "200 to 225": 1, "225 to 250": 1, "over 250": 5}, "percent_of_heat_by_branch": {"1": 25, "2": 31, "3": 10, "4": 18, "5": 2, "6": 2, "7 to 42": 13}, "modes_that_carry_the_most_heat": [{"branch": 4, "at": "q = (0, 0, 1/9)", "equivalent_wavevectors": 2, "frequency_cm-1": 44, "speed_km_per_s": 5.8, "lifetime_ps": 17, "percent_of_heat": 4.8}, {"branch": 4, "at": "q = (1/7, 0, 1/9)", "equivalent_wavevectors": 4, "frequency_cm-1": 52, "speed_km_per_s": 5.2, "lifetime_ps": 12, "percent_of_heat": 4.2}, {"branch": 2, "at": "q = (0, 0, 1/9)", "equivalent_wavevectors": 2, "frequency_cm-1": 22, "speed_km_per_s": 3.0, "lifetime_ps": 47, "percent_of_heat": 3.6}, {"branch": 2, "at": "q = (0, 1/5, 1/9)", "equivalent_wavevectors": 4, "frequency_cm-1": 26, "speed_km_per_s": 2.7, "lifetime_ps": 29, "percent_of_heat": 2.7}, {"branch": 2, "at": "q = (1/7, 1/5, 1/9)", "equivalent_wavevectors": 8, "frequency_cm-1": 29, "speed_km_per_s": 2.7, "lifetime_ps": 13, "percent_of_heat": 2.2}, {"branch": 1, "at": "q = (0, 1/5, 1/9)", "equivalent_wavevectors": 4, "frequency_cm-1": 26, "speed_km_per_s": 2.8, "lifetime_ps": 20, "percent_of_heat": 2.1}, {"branch": 4, "at": "q = (1/7, 1/5, 1/9)", "equivalent_wavevectors": 8, "frequency_cm-1": 54, "speed_km_per_s": 4.5, "lifetime_ps": 4.3, "percent_of_heat": 2.0}, {"branch": 2, "at": "q = (1/7, 0, 1/9)", "equivalent_wavevectors": 4, "frequency_cm-1": 26, "speed_km_per_s": 3.1, "lifetime_ps": 15, "percent_of_heat": 1.9}], "heat_capacity_weighted_anharmonic_linewidth_percent_of_frequency": 6.5, "that_linewidth_without_four_phonon_scattering_percent": 4.0, "cubic_forces_at_classical_thermal_displacements_percent_of_harmonic": 24, "four_phonon_percent_of_heat_carrying_phonons_scattering": 41, "tunnelling_percent_of_conductivity": 23}, "structure": {"cell": {"a": 8.284, "b": 9.78, "c": 5.077}, "sites": [["Ga", "8c", 0.0505, 0.1667, 0], ["Ge", "4b", 0.25, 0.0807, 0.4879], ["O", "4a", 0, 0, 0.1148], ["O", "4b", 0.25, 0.1902, 0.1768], ["O", "8c", 0.0786, 0.1971, 0.6438]], "relaxed_in": "r²SCAN", "starting_structure": "a guess, made by putting other elements into another crystal's structure, and relaxing or resizing it with learned potentials"}, "ground_state": {"method": "r²SCAN", "program": "dft", "energy_above_hull_meV_per_atom": 124, "magnetic_order": "none"}, "notes_on_the_results": {"notes": ["The conductivity would be 68% higher without four-phonon scattering, and unchanged in the relaxation-time approximation.", "Our own correction for the longest sound waves, which phono3py's mesh samples poorly, gives 11% of the conductivity.", "Tunnelling isn't calculated again for the mean values without four-phonon scattering, with one isotope of each element and in grains, but is held at 0.47 W/(m K).", "By the fitted force constants, the lowest optical mode at Γ is 37 cm⁻¹, moving the atoms mostly along b, with 57% of its kinetic energy on Ga and 37% on O (21% on O3 and 15% on O1); and the lowest mode of the waves that double the cell, at q = (1/2, 0, 0), is 32 cm⁻¹, moving the atoms mostly along b, with 48% of its kinetic energy on Ga, 27% on O (14% on O3 and 11% on O1) and 25% on Ge. Under 40 cm⁻¹ the fit can be off by tens of cm⁻¹, and can hide a weak instability.", "At 600 K its phonons are strongly damped. Heat then also shifts their frequencies, which is left out, and can change the value by a third or more.", "A separate calculation of its harmonic spectrum, by frozen waves, found no imaginary mode at its own wavevectors."]}, "run_times": {"this_property": ["Drawing of randomly displaced supercells: 3 s on 4 vCPUs (AMD EPYC).", "r²SCAN single point, 82 runs: from 7 s (56 atoms, 6 k-points) to 16 s (70 atoms, 2×2×2 k-mesh) on 16 vCPUs (AMD EPYC), summing to 15 min.", "r²SCAN single point, 22 runs: from 14 s (42 atoms, 6 k-points) to 27 s (70 atoms, 3 k-points) on 4 vCPUs (AMD EPYC), summing to 7.5 min.", "r²SCAN DFPT permittivity and Born charges with their ground state (14 atoms, 48 k-points, further k-points of its own for the field's response): 12 s on 16 vCPUs (AMD EPYC).", "phono3py and FourPhonon, phonon Boltzmann transport with three-phonon scattering and randomly sampled four-phonon processes, after a fit of force constants to given forces (14 atoms, 630 three-phonon q-points): 5.8 min on 16 vCPUs (Intel Xeon).", "Together these used 6.2 vCPU-hours."]}}